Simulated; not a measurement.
{"material": "amorphous SiO₂/largely crystalline HfO₂ with an oxide layer of V", "family": "dipole layers between amorphous silica and largely crystalline hafnia", "design": {"dopant": "V", "codopant": null, "share": 50}, "added_cations_1e14_per_cm2": {"V": 7.26}, "method": "Learned potentials made this structure. NEP89 quenched the two films, and PET-MAD relaxed them, and then, with every mass set to 25 u, melted the middle of the stack at 5000 K, held it at 3200 K for 4.5 ps, cooled it to 1400 K in 9 ps and then to 100 K, and relaxed it. r²SCAN at 500 eV (PAW, Γ point, dipole correction) then relaxed it for up to 12 steps, towards 0.12 eV/Å. Atoms tagged 0 stayed where the potentials put them, and those tagged 2 moved as one body. The undoped stacks' and crystalline oxides' values were calculated beforehand in the DFT code, with the same PAW files. A threshold shift is the vacuum step of a blank, which is the same stack with a layer of HfO₂, less this stack's.", "check_against_measurements": "This method missed its check: for six elements, differences between mean shifts were 0.32 V off, where 0.25 was allowed and predicting no change gives 0.44. That supports a large change's direction, and not its size. The other quantities are unchecked. No measured shift was compared for V.", "limits": "There is no silicon channel, gate metal or fixed charge, and the layer was put at the interface by hand. The potentials have no explicit long-range electrostatics. PET-MAD's energies favour large dipoles more than r²SCAN's do, so it probably exaggerates differences between layers. The slab's free faces can set its gap. The melt's height is fixed by an assumed volume for each oxide, which the added thickness mostly repeats.", "note": "This is one small glass. Its step scatters from glass to glass by 0.6 to 1.2 V, depending on the layer, so only the mean of many is a prediction. A state's shares are as the DFT code divides it among the atoms, and another division would give other shares.", "zero_of_the_shifts": "The blank only adds HfO₂ to HfO₂, which should shift nothing, yet its vacuum step lies 0.26 ± 0.05 V from that of the stack with no layer, for an unknown cause. So the zero of these shifts is unsure by about that much, and those from the blank were mostly more negative than the measured ones.", "threshold_shift_of_all_cells_V": {"mean": -0.254, "standard_error": 0.067, "cells": 125, "mean_from_the_stack_with_no_layer": 0.003}, "r2SCAN": {"vacuum_step_hafnia_less_silica_eV": -0.358, "slab_gap_eV": 1.36, "highest_filled_state_shares": {"O": 0.95, "Si": 0.0, "Hf": 0.05, "V": 0.0}, "lowest_empty_state_shares": {"O": 0.26, "Si": 0.01, "Hf": 0.01, "V": 0.73}, "threshold_shift_V": -0.439, "largest_force_left_eV_per_angstrom": 0.06, "dopants": {"V": {"effective_coordination_number": 3.83, "oxygen_bond_angstrom": 1.729, "share_of_its_oxygens_on_Si": 0.17, "share_of_its_oxygens_on_Hf": 0.55}}, "Si_O_Si_bridges": 45, "oxygens_on_one_Si": 6, "O_O_bonds": 0}, "structure_from_the_learned_potentials": {"cell_angstrom": [10.5, 10.5, 30.0], "elements": "O Si O O Si O O O Si O O O Si Si O O Si O O Si Si Si O O O O O O O Si Si O O Si O Si Si O Si O O O O O O O Si O O Si O Si O Si O Si O O O Si O O O Si O O Si Si O O O O O O Hf O O Hf O Hf O Hf O O Hf O O O O O O Hf O O Hf Hf O O Hf O Hf O O O O O O Hf Hf Hf O Hf O Hf Hf O Hf O O O O Hf O O O Hf Hf O O Hf O O O Hf O O Hf O O O Hf O O O O V O O O V O V O O O V V O O O O O O O V O V V O O O O", "tags": "1110100111100111100000000110110111001101000010001111101001101001000010112221222212112121221121211111221121111122211211221122122112221211122212211111111111111111111111111111", "positions_angstrom": [[0.573, 8.868, 12.225], [9.686, 9.695, 12.017], [5.918, 6.086, 9.127], [5.727, 4.44, 7.313], [1.878, 8.383, 11.422], [9.86, 3.636, 5.913], [4.069, 10.345, 7.652], [7.498, 7.714, 10.214], [0.65, 1.752, 11.837], [6.767, 3.767, 9.599], [1.639, 5.097, 14.016], [3.89, 1.062, 5.309], [5.192, 7.603, 6.097], [6.038, 0.909, 10.871], [0.73, 5.235, 10.243], [3.152, 5.91, 9.271], [1.564, 6.295, 9.318], [2.062, 2.992, 5.662], [9.553, 6.292, 6.071], [6.739, 4.906, 8.47], [4.602, 10.347, 6.106], [10.162, 10.208, 6.539], [0.714, 2.523, 7.849], [4.682, 3.587, 5.225], [3.867, 2.398, 7.568], [6.175, 7.613, 12.394], [2.152, 1.37, 12.292], [0.279, 1.008, 5.742], [8.876, 2.222, 9.134], [8.49, 8.648, 9.361], [3.622, 2.554, 5.948], [1.485, 7.804, 9.96], [4.73, 1.137, 11.823], [6.127, 8.246, 10.902], [6.201, 0.14, 6.274], [4.479, 6.776, 8.941], [0.116, 5.81, 14.138], [0.605, 1.5, 10.248], [4.22, 1.172, 8.594], [3.135, 1.06, 9.789], [7.399, 4.626, 5.337], [4.439, 8.884, 5.399], [8.222, 4.952, 7.784], [5.248, 6.187, 5.303], [5.658, 1.249, 9.318], [1.017, 6.368, 7.779], [5.783, 4.693, 5.72], [9.318, 7.638, 8.407], [10.11, 5.784, 12.588], [10.308, 4.632, 11.457], [2.987, 9.548, 11.476], [3.253, 0.651, 11.357], [8.5, 9.08, 12.933], [8.778, 4.847, 6.237], [6.354, 9.846, 11.013], [7.301, 9.563, 6.777], [8.658, 9.953, 5.998], [0.478, 3.322, 12.157], [2.501, 7.042, 12.153], [10.303, 7.266, 7.163], [7.306, 1.849, 11.244], [10.142, 0.188, 8.093], [4.367, 7.405, 7.468], [7.98, 2.964, 10.257], [7.586, 9.566, 8.379], [0.325, 8.695, 6.509], [10.347, 1.604, 8.86], [0.586, 2.57, 6.234], [8.874, 4.105, 10.97], [6.732, 8.081, 6.374], [9.318, 9.549, 10.436], [4.74, 7.933, 10.092], [8.718, 9.55, 22.761], [5.218, 6.827, 22.96], [1.719, 8.301, 24.346], [6.151, 9.578, 14.183], [3.46, 1.906, 24.769], [10.465, 0.465, 23.239], [5.212, 4.298, 22.763], [10.465, 5.714, 23.246], [8.628, 5.764, 19.331], [5.221, 8.301, 24.35], [3.57, 5.466, 21.151], [7.606, 4.259, 16.832], [6.966, 0.463, 23.247], [4.935, 7.876, 19.691], [6.964, 1.903, 24.775], [6.96, 0.383, 21.088], [10.468, 9.596, 24.713], [1.716, 6.827, 22.958], [6.207, 6.429, 17.414], [6.815, 6.809, 19.537], [1.715, 1.577, 22.954], [3.384, 6.664, 17.411], [8.712, 3.05, 24.35], [1.701, 9.82, 20.411], [3.39, 2.948, 20.503], [0.474, 10.031, 16.126], [5.068, 3.943, 20.696], [6.895, 4.343, 13.768], [1.713, 3.049, 24.347], [6.972, 9.597, 24.723], [8.055, 8.209, 18.226], [0.95, 0.22, 18.8], [3.468, 7.157, 24.769], [7.919, 7.98, 15.37], [2.009, 7.874, 20.022], [3.359, 6.576, 19.412], [8.779, 4.147, 20.614], [1.426, 8.363, 16.113], [10.465, 1.902, 24.771], [3.466, 5.714, 23.244], [8.717, 6.828, 22.959], [5.263, 9.724, 20.506], [1.643, 3.939, 20.715], [8.715, 1.58, 22.957], [0.074, 6.592, 19.253], [3.493, 9.954, 18.904], [3.47, 9.599, 24.721], [10.47, 7.155, 24.774], [6.898, 2.847, 20.831], [8.764, 9.61, 20.671], [5.224, 9.548, 22.764], [5.216, 1.576, 22.961], [5.185, 5.278, 19.146], [8.719, 8.301, 24.347], [6.966, 5.712, 23.248], [10.457, 5.462, 21.134], [1.734, 5.277, 19.227], [3.466, 0.463, 23.244], [6.956, 4.345, 24.724], [1.722, 9.548, 22.76], [10.486, 0.14, 21.219], [5.212, 3.051, 24.349], [7.081, 8.404, 20.709], [9.998, 8.21, 20.215], [10.092, 0.638, 17.504], [8.707, 4.3, 22.766], [6.97, 7.153, 24.775], [1.713, 4.298, 22.764], [4.71, 7.51, 16.326], [10.458, 4.345, 24.72], [3.461, 4.348, 24.721], [3.493, 0.033, 21.192], [10.21, 4.96, 17.587], [2.931, 6.102, 13.522], [9.69, 4.783, 14.978], [3.886, 1.305, 16.945], [8.58, 0.456, 19.135], [7.09, 8.384, 13.773], [5.823, 0.514, 18.881], [4.32, 10.401, 17.516], [3.231, 7.163, 14.778], [0.596, 7.584, 17.613], [3.407, 9.162, 16.376], [5.634, 5.033, 14.4], [6.006, 4.523, 17.472], [6.87, 5.464, 21.114], [5.874, 6.717, 14.708], [8.31, 2.833, 18.902], [10.016, 0.745, 12.432], [8.315, 10.406, 16.622], [10.014, 2.459, 16.631], [4.261, 5.05, 13.217], [9.384, 4.052, 16.56], [5.851, 3.11, 18.424], [7.58, 8.93, 16.803], [7.197, 1.675, 19.48], [0.405, 7.255, 14.732], [10.439, 3.012, 20.459], [5.069, 4.368, 15.982], [5.812, 9.16, 16.95]]}, "structure_after_r2SCAN": {"cell_angstrom": [10.5, 10.5, 30.0], "elements": "O Si O O Si O O O Si O O O Si Si O O Si O O Si Si Si O O O O O O O Si Si O O Si O Si Si O Si O O O O O O O Si O O Si O Si O Si O Si O O O Si O O O Si O O Si Si O O O O O O Hf O O Hf O Hf O Hf O O Hf O O O O O O Hf O O Hf Hf O O Hf O Hf O O O O O O Hf Hf Hf O Hf O Hf Hf O Hf O O O O Hf O O O Hf Hf O O Hf O O O Hf O O Hf O O O Hf O O O O V O O O V O V O O O V V O O O O O O O V O V V O O O O", "tags": "1110100111100111100000000110110111001101000010001111101001101001000010112221222212112121221121211111221121111122211211221122122112221211122212211111111111111111111111111111", "positions_angstrom": [[0.625, 8.83, 12.213], [9.732, 9.644, 12.012], [5.929, 6.101, 9.099], [5.727, 4.44, 7.313], [1.95, 8.362, 11.436], [9.86, 3.636, 5.913], [4.069, 10.345, 7.652], [7.495, 7.713, 10.226], [0.657, 1.722, 11.841], [6.781, 3.789, 9.616], [1.806, 5.097, 14.009], [3.89, 1.062, 5.309], [5.192, 7.603, 6.097], [6.053, 0.913, 10.861], [0.737, 5.237, 10.261], [3.164, 5.882, 9.251], [1.578, 6.279, 9.32], [2.062, 2.992, 5.662], [9.553, 6.292, 6.071], [6.739, 4.906, 8.47], [4.602, 10.347, 6.106], [10.162, 10.208, 6.539], [0.714, 2.523, 7.849], [4.682, 3.587, 5.225], [3.867, 2.398, 7.568], [6.184, 7.637, 12.434], [2.162, 1.353, 12.289], [0.279, 1.008, 5.742], [8.891, 2.253, 9.143], [8.486, 8.642, 9.367], [3.622, 2.554, 5.948], [1.544, 7.778, 9.978], [4.746, 1.145, 11.81], [6.134, 8.247, 10.939], [6.201, 0.14, 6.274], [4.479, 6.776, 8.941], [0.287, 5.812, 14.192], [0.601, 1.474, 10.249], [4.22, 1.172, 8.594], [3.137, 1.083, 9.785], [7.399, 4.626, 5.337], [4.439, 8.884, 5.399], [8.222, 4.952, 7.784], [5.248, 6.187, 5.303], [5.662, 1.249, 9.308], [1.017, 6.368, 7.779], [5.783, 4.693, 5.72], [9.318, 7.638, 8.407], [10.209, 5.765, 12.66], [10.34, 4.631, 11.499], [3.025, 9.557, 11.444], [3.27, 0.66, 11.35], [8.564, 8.996, 12.917], [8.778, 4.847, 6.237], [6.369, 9.852, 11.008], [7.301, 9.563, 6.777], [8.658, 9.953, 5.998], [0.484, 3.291, 12.16], [2.637, 7.08, 12.209], [10.303, 7.266, 7.163], [7.317, 1.859, 11.236], [10.142, 0.188, 8.093], [4.367, 7.405, 7.468], [7.999, 2.992, 10.276], [7.586, 9.566, 8.379], [0.325, 8.695, 6.509], [10.347, 1.604, 8.86], [0.586, 2.57, 6.234], [8.89, 4.132, 11.004], [6.732, 8.081, 6.374], [9.341, 9.526, 10.433], [4.752, 7.914, 10.111], [8.915, 9.664, 22.9], [5.416, 6.941, 23.099], [1.916, 8.416, 24.485], [6.304, 9.587, 14.257], [3.658, 2.02, 24.909], [10.662, 0.579, 23.379], [5.409, 4.412, 22.903], [10.662, 5.828, 23.386], [8.834, 5.828, 19.473], [5.418, 8.415, 24.49], [3.772, 5.566, 21.277], [7.841, 4.35, 16.985], [7.164, 0.577, 23.386], [5.133, 7.935, 19.837], [7.162, 2.017, 24.914], [7.162, 0.509, 21.199], [10.666, 9.711, 24.852], [1.914, 6.941, 23.097], [6.395, 6.485, 17.515], [7.023, 6.889, 19.638], [1.912, 1.692, 23.093], [3.591, 6.701, 17.527], [8.91, 3.164, 24.49], [1.887, 9.883, 20.542], [3.593, 3.052, 20.643], [0.701, 10.046, 16.212], [5.264, 4.041, 20.871], [7.098, 4.381, 13.85], [1.91, 3.163, 24.486], [7.169, 9.711, 24.862], [8.308, 8.174, 18.24], [1.098, 0.23, 18.911], [3.665, 7.271, 24.909], [8.092, 7.981, 15.381], [2.204, 7.928, 20.163], [3.555, 6.648, 19.538], [8.982, 4.235, 20.77], [1.64, 8.371, 16.199], [10.662, 2.016, 24.91], [3.664, 5.828, 23.384], [8.915, 6.942, 23.098], [5.471, 9.79, 20.642], [1.846, 4.05, 20.862], [8.912, 1.694, 23.097], [0.268, 6.685, 19.387], [3.647, 9.986, 19.006], [3.668, 9.714, 24.86], [10.667, 7.269, 24.913], [7.068, 2.948, 20.954], [8.991, 9.752, 20.805], [5.421, 9.662, 22.904], [5.414, 1.69, 23.1], [5.415, 5.296, 19.244], [8.917, 8.415, 24.487], [7.163, 5.827, 23.387], [10.657, 5.582, 21.268], [1.926, 5.362, 19.355], [3.663, 0.578, 23.383], [7.153, 4.46, 24.864], [1.92, 9.662, 22.899], [10.696, 0.267, 21.349], [5.41, 3.165, 24.488], [7.31, 8.526, 20.745], [10.215, 8.357, 20.289], [10.281, 0.642, 17.585], [8.904, 4.414, 22.906], [7.167, 7.267, 24.914], [1.91, 4.412, 22.903], [4.9, 7.524, 16.422], [10.655, 4.459, 24.86], [3.659, 4.462, 24.861], [3.696, 0.101, 21.306], [10.416, 5.014, 17.705], [3.102, 6.117, 13.568], [9.91, 4.777, 15.077], [4.052, 1.304, 17.065], [8.728, 0.502, 19.2], [7.175, 8.349, 13.83], [5.995, 0.544, 18.99], [4.53, 10.421, 17.652], [3.401, 7.13, 14.866], [0.82, 7.629, 17.717], [3.624, 9.166, 16.47], [5.823, 5.068, 14.463], [6.218, 4.571, 17.585], [7.045, 5.587, 21.244], [6.064, 6.756, 14.748], [8.499, 2.899, 19.056], [10.042, 0.697, 12.438], [8.538, 10.381, 16.669], [10.202, 2.5, 16.795], [4.436, 5.073, 13.278], [9.6, 4.102, 16.68], [6.088, 3.113, 18.469], [7.786, 8.914, 16.849], [7.359, 1.754, 19.59], [0.609, 7.242, 14.804], [10.635, 3.128, 20.626], [5.306, 4.439, 16.062], [6.03, 9.174, 17.053]]}, "run_times": ["melt and quench of 2 cells with the learned potential PET-MAD, 64 runs (172 atoms): 2,081 to 5,936 s each on 4 vCPUs (AMD EPYC, Intel Xeon).", "r²SCAN relaxation, 128 runs (172 atoms): 104 to 733 s each on 16 vCPUs (AMD EPYC, Intel Xeon).", "HSE06 single point, 4 runs (172 atoms): 557 to 805 s each on 16 vCPUs (AMD EPYC)."]}